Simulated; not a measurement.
{"formula": "Tb2Ru2O7", "space_group": "Fd-3m", "property": "altermagnetism and spin splitting", "method": {"name": "r²SCAN", "program": "our DFT code", "known_error": "Its classing of a given order agreed with a second analysis for all 137 antiferromagnets in our tests, so it is as sure as the calculated order and structure."}, "notes": ["These values belong to the calculated collinear order, which may well not be the real one, and another order would have others.", "The class leaves out the moments of the 4f electrons that are held in the core, and so holds only while those have no order of their own.", "The remaining notes are on the crystal's structure and ground state.", "Tb is calculated as trivalent, with its 4f electrons held in the core, so their moment and levels are left out. Its PAW file is pslibrary's, regenerated with an added f projector that was set by agreement with VASP.", "Tb's filled 4f level can really lie above the anions' bands, and narrow the gap greatly.", "r²SCAN can choose the wrong magnetic order, or give one to a crystal that really has none."], "caution": "Some of these results are doubtful; see the notes after them.", "values": {"is_altermagnet_without_4f_moments": false, "largest_spin_moment_within_a_sphere_without_4f_moments_μB": 1.17, "best_other_order_less_best_altermagnet_meV_per_magnetic_atom": null}, "structure": {"origin_choice": 2, "cell": {"a": 10.173}, "sites": [["Tb", "16c", 0, 0, 0], ["Ru", "16d", 0.5, 0.5, 0.5], ["O", "8a", 0.125, 0.125, 0.125], ["O", "48f", 0.4143, 0.125, 0.125]], "relaxed_in": "r²SCAN", "starting_structure": "a calculated one from the Materials Project"}, "ground_state": {"method": "r²SCAN", "program": "our DFT code", "energy_above_hull_meV_per_atom": 0, "magnetic_order_without_4f_moments": "antiferromagnetic", "kind_of_order_is_decided_in_this_method": false}, "notes_on_the_results": {"notes": ["In the calculated order, spins are opposed in 2/3 of the Ru–Ru pairs at 3.60 Å. The real crystal's pattern can be another.", "It isn't an altermagnet, since a translation takes one spin's atoms to the other's, which makes the two spins' bands the same at every k-point. Of the orders that were searched, the best altermagnet lies within 1 meV per Ru of it, which is too close to rank. That compares the best order of each sort on the structure and k-points of the search's rougher runs, and so leaves out what each gains by relaxing. The two oppose about the same shares of the near pairs of spins, so a list of orders by those shares may show them as one.", "The remaining notes are on the crystal's structure and ground state.", "The magnetic order is undecided, since the states that were compared may fill their orbitals differently.", "In its magnetic order, a distortion shifts atoms by up to 0.02 Å, which is averaged out in the structure that is given.", "Without a U, the gap in r²SCAN of a compound with moments on an open d shell can be several times too narrow.", "The ground state leaves out spin–orbit coupling, which is strong on Ru, and can change or remove the moments, and with them the order and any gap."]}}